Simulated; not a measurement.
{"formula": "YAg2BiS4", "space_group": "P2/m", "property": "effective masses", "method": {"name": "r²SCAN without spin–orbit coupling or phonons, as the bare bands' conductivity masses, averaged over each edge's carriers at 300 K", "program": "The DFT code and BoltzTraP2 26.3.1", "known_error": "Without spin–orbit coupling, masses in compounds of Tl, Pb, Bi, Po or At can be far off, and in our tests on two lead chalcogenides were about four times the measured ones or more."}, "notes": ["A carrier's mass is the harmonic mean over directions.", "The distance to the next band is the least at one k-point, among the states within 0.1 eV of the edge.", "Spin–orbit coupling on its heavy atoms can change the masses markedly.", "Coordinates of k are in the reciprocal axes of the conventional cell.", "The remaining notes are on the crystal's structure and ground state.", "r²SCAN puts Cu's and Ag's filled d levels too high, so such a compound's gap is typically 0.6 to 1.1 eV too narrow, and can close.", "With spin–orbit coupling a gap in r²SCAN is usually too narrow, so it needn't be nearer the real one than the gap without."], "values": {"electron_mass_mₑ": 0.27, "electron_masses_by_direction_mₑ": {"along b": 0.17, "at 7° from [10−1]": 0.33, "at 4° from [101]": 0.44}, "electron_density_of_states_mass_mₑ": 0.3, "effective_density_of_conduction_states_at_300_K_per_cm3": 4.2e+18, "conduction_bottom_at": "zone-boundary point k = (0, 0, 0.5)", "distance_to_the_next_conduction_band_eV": 0.99, "hole_mass_mₑ": 0.29, "hole_masses_by_direction_mₑ": {"at 19° from c": 0.13, "at 19° from the normal to the bc plane": 0.65, "along b": 0.86}, "hole_density_of_states_mass_mₑ": 0.4, "effective_density_of_valence_states_at_300_K_per_cm3": 6.3e+18, "valence_top_at": "zone-boundary point k = (0, 0.5, 0)", "distance_to_the_next_valence_band_eV": 0.59}, "structure": {"cell": {"a": 6.665, "b": 4.013, "c": 6.997, "beta": 110.72}, "sites": [["Ag", "1a", 0, 0, 0], ["Ag", "1f", 0, 0.5, 0.5], ["Y", "1e", 0.5, 0.5, 0], ["Bi", "1g", 0.5, 0, 0.5], ["S", "2m", 0.2561, 0, 0.756], ["S", "2n", 0.2485, 0.5, 0.2413]], "relaxed_in": "r²SCAN", "starting_structure": "a calculated one from the Alexandria database"}, "ground_state": {"method": "r²SCAN", "program": "dft", "energy_above_hull_meV_per_atom": 26, "magnetic_order": "none"}, "run_times": {"this_property": ["r²SCAN single point with band energies (8 atoms, 54 k-points, bands at 93 k-points): 16 s on 4 vCPUs (AMD EPYC).", "r²SCAN single point with band energies, 4 runs (8 atoms, 54 k-points): from 7 s (bands at 277 k-points) to 9 s (bands at 320 k-points) on 16 vCPUs (AMD EPYC), summing to 31 s.", "BoltzTraP2, band interpolation and Boltzmann transport (8 atoms, 2 bands, 587 irreducible k-points): 6 s on 4 vCPUs (AMD EPYC).", "Together these used 9.7 vCPU-minutes."]}}